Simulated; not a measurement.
{"formula": "CeIrGeH", "space_group": "P-6m2", "property": "electric field gradients and quadrupole couplings", "method": {"name": "r²SCAN", "program": "dft", "known_error": "These runs use's own PAW data, which differ from the ground state's."}, "notes": ["The gradients are for atoms at rest. Vzz is the tensor's principal value of largest size. A coupling is the size of eQVzz/h, for the isotope's tabulated quadrupole moment Q (Stone, IAEA, INDC(NDS)-0833, 2021).", "Spin–orbit coupling is left out, which can move the gradients at and beside Ce and Ir. In our tests it moved some heavy elements' by next to nothing, and Bi's in Bi₂Se₃ by over half.", "Our tests had no ²H.", "The remaining notes are on the crystal's structure and ground state.", "r²SCAN leaves the 4f electron of trivalent Ce at the Fermi level, which can make an insulator a metal. A partly filled 4f shell has several states in r²SCAN, and a calculation can end in one that is up to 0.1 eV per atom above the lowest."], "caution": "Some of these results are doubtful; see the notes after them.", "structure": {"cell": {"a": 4.421, "c": 3.695}, "sites": [["Ce", "1a", 0, 0, 0], ["Ir", "1d", "1/3", "2/3", 0.5], ["Ge", "1f", "2/3", "1/3", 0.5], ["H", "1c", "1/3", "2/3", 0]], "relaxed_in": "r²SCAN", "starting_structure": "a calculated one from the Alexandria database"}, "values": {"sites": {"Ce": {"Vzz_1e21_V_per_m2": null}, "Ir": {"Vzz_1e21_V_per_m2": 27.9, "asymmetry": 0.0, "Vzz_axis": "along c (towards a neighbouring H)", "isotope": "191Ir", "quadrupole_coupling_size_MHz": 550, "highest_NQR_line_MHz": 275}, "Ge": {"Vzz_1e21_V_per_m2": 10.9, "asymmetry": 0.0, "isotope": "73Ge", "quadrupole_coupling_size_MHz": 51.6, "highest_NQR_line_MHz": 8.61}, "H": {"Vzz_1e21_V_per_m2": 0.6, "asymmetry": 0.0, "isotope": "2H", "quadrupole_coupling_size_MHz": 0.042, "highest_NQR_line_MHz": 0.031}}}, "ground_state": {"method": "r²SCAN", "program": "dft", "energy_above_hull_meV_per_atom": 16, "magnetic_order": "none"}, "notes_on_the_results": {"notes": ["In 10²¹ V/m², Vzz comes out as +0.55 (asymmetry 0.00) at Ce. That isn't given as a value, since the f shell may be partly filled, and this calculation can't be relied on for which of its orbitals are filled.", "By Löwdin's projections in the DFT code, Ir's d orbitals hold 8.01 electrons, and dxy + dx²−y² − (dxz + dyz)/2 − dz² is +0.11, with z along the axis of Vzz. These counts move charge from anions to cations, so they compare only between sites with like neighbours, and to about 0.03 electron. A positive imbalance makes Vzz more positive, but uneven p orbitals, which aren't counted, often outweigh it.", "The gradient at Ir is less sure than the known error says.", "At Ge and H, a coarser mesh of k-points may change the gradient by up to a quarter, or by 0.04 × 10²¹ V/m² where it is small."]}, "run_times": {"this_property": ["r²SCAN single point with electric field gradients (4 atoms, 18,750 k-points): 3.4 min on 4 vCPUs (Intel Xeon).", "r²SCAN single point with electric field gradients on a coarser k-mesh as a check (4 atoms, 7,942 k-points): 86 s on 4 vCPUs (Intel Xeon).", "r²SCAN single point (4 atoms, 4,050 k-points): 87 s on 4 vCPUs (Intel Xeon).", "Together these used 25 vCPU-minutes."]}}